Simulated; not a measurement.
{"material": "amorphous SiO₂/largely crystalline HfO₂ with an oxide layer of 75% In and 25% Ta", "family": "dipole layers between amorphous silica and largely crystalline hafnia", "design": {"dopant": "Ta", "codopant": "In", "share": 75}, "added_cations_1e14_per_cm2": {"In": 5.44, "Ta": 1.81}, "method": "Learned potentials made this structure. NEP89 quenched the two films, and PET-MAD relaxed them, and then, with every mass set to 25 u, melted the middle of the stack at 5000 K, held it at 3200 K for 4.5 ps, cooled it to 1400 K in 9 ps and then to 100 K, and relaxed it. r²SCAN at 500 eV (PAW, Γ point, dipole correction) then relaxed it for up to 12 steps, towards 0.12 eV/Å. Atoms tagged 0 stayed where the potentials put them, and those tagged 2 moved as one body. The undoped stacks' and crystalline oxides' values were calculated beforehand in the DFT code, with the same PAW files. A threshold shift is the vacuum step of a blank, which is the same stack with a layer of HfO₂, less this stack's.", "check_against_measurements": "This method missed its check: for six elements, differences between mean shifts were 0.32 V off, where 0.25 was allowed and predicting no change gives 0.44. That supports a large change's direction, and not its size. The other quantities are unchecked. No measured shift was compared for In.", "limits": "There is no silicon channel, gate metal or fixed charge, and the layer was put at the interface by hand. The potentials have no explicit long-range electrostatics. PET-MAD's energies favour large dipoles more than r²SCAN's do, so it probably exaggerates differences between layers. The slab's free faces can set its gap. The melt's height is fixed by an assumed volume for each oxide, which the added thickness mostly repeats.", "note": "This is one small glass. Its step scatters from glass to glass by 0.6 to 1.2 V, depending on the layer, so only the mean of many is a prediction. A state's shares are as the DFT code divides it among the atoms, and another division would give other shares.", "zero_of_the_shifts": "The blank only adds HfO₂ to HfO₂, which should shift nothing, yet its vacuum step lies 0.26 ± 0.05 V from that of the stack with no layer, for an unknown cause. So the zero of these shifts is unsure by about that much, and those from the blank were mostly more negative than the measured ones. This layer's mean shift is negative from the blank and positive from the stack with no layer, so the calculation doesn't show which way it moves a threshold.", "threshold_shift_of_all_cells_V": {"mean": -0.159, "standard_error": 0.066, "cells": 127, "mean_from_the_stack_with_no_layer": 0.106}, "r2SCAN": {"vacuum_step_hafnia_less_silica_eV": -2.488, "slab_gap_eV": 3.155, "highest_filled_state_shares": {"O": 0.95, "Si": 0.04, "Hf": 0.01, "Ta": 0.0, "In": 0.01}, "lowest_empty_state_shares": {"O": 0.55, "Si": 0.02, "Hf": 0.07, "Ta": 0.01, "In": 0.35}, "threshold_shift_V": 1.027, "largest_force_left_eV_per_angstrom": 0.105, "dopants": {"In": {"effective_coordination_number": 4.92, "oxygen_bond_angstrom": 2.142, "share_of_its_oxygens_on_Si": 0.33, "share_of_its_oxygens_on_Hf": 0.67}, "Ta": {"effective_coordination_number": 5.31, "oxygen_bond_angstrom": 1.978, "share_of_its_oxygens_on_Si": 0.0, "share_of_its_oxygens_on_Hf": 0.92}}, "Si_O_Si_bridges": 44, "oxygens_on_one_Si": 8, "O_O_bonds": 0}, "structure_from_the_learned_potentials": {"cell_angstrom": [10.5, 10.5, 29.0], "elements": "O Si O O O O O O O O O O O Si Si Si O O Si Si O O O O Si Si O Si Si O Si O Si O O O O Si O Si Si O O O Si O O O O O Si O O O O O O O Si O Si O Si O O Si Si Si Si O O O Hf O O Hf Hf O O O O O O O O O O O O Hf O O O Hf O Hf O O O O O O Hf O Hf O O Hf Hf Hf O O Hf O O O Hf Hf O O O O Hf O Hf Hf O Hf O Hf O Hf O O Hf Hf O O O Hf O O O Hf Ta O O O O In In In O Ta O O In O O O O O In In O O", "tags": "0110011100010000110011011111000110010011100000101001011000011110001100111112112222211121222111121121222111221121222211221121212211222112221112121111111111111111111111", "positions_angstrom": [[9.02, 7.674, 6.029], [7.867, 7.752, 12.131], [1.236, 7.883, 13.071], [6.569, 7.898, 8.639], [5.704, 0.952, 7.68], [2.773, 6.45, 14.893], [3.913, 8.955, 13.336], [2.669, 1.562, 9.866], [7.184, 9.766, 6.091], [5.627, 4.313, 5.463], [6.888, 3.154, 7.347], [1.237, 2.81, 11.602], [9.786, 10.264, 5.988], [10.114, 6.482, 6.367], [3.222, 9.884, 6.309], [6.782, 3.162, 5.719], [6.942, 6.435, 12.186], [4.029, 4.06, 14.177], [4.653, 4.762, 6.728], [9.652, 3.538, 6.003], [5.438, 5.978, 10.193], [0.771, 7.227, 10.563], [3.261, 10.345, 7.861], [5.751, 2.191, 9.783], [5.567, 5.692, 11.762], [1.999, 7.947, 9.755], [3.257, 8.235, 10.808], [0.43, 6.926, 12.139], [9.175, 4.836, 8.625], [6.327, 1.685, 5.229], [5.993, 0.391, 6.156], [6.958, 10.361, 9.611], [3.579, 9.512, 11.833], [0.166, 2.249, 5.862], [3.303, 5.57, 6.304], [9.204, 3.356, 12.205], [5.41, 5.811, 7.694], [2.508, 6.942, 6.721], [4.802, 10.352, 11.093], [4.936, 3.152, 13.152], [7.628, 8.968, 9.266], [2.224, 7.022, 8.313], [3.272, 8.268, 6.228], [9.987, 6.098, 7.959], [8.67, 9.215, 6.519], [1.891, 0.118, 5.688], [8.177, 8.308, 10.654], [4.352, 3.371, 7.565], [7.017, 0.943, 11.933], [10.084, 5.055, 5.557], [0.534, 0.724, 6.391], [9.991, 4.351, 9.963], [1.067, 7.062, 6.009], [1.586, 9.498, 9.561], [5.805, 4.137, 12.152], [8.748, 9.251, 8.141], [8.274, 3.358, 5.147], [9.363, 3.619, 7.586], [5.638, 2.512, 8.153], [3.851, 2.35, 12.233], [6.083, 0.76, 10.622], [4.258, 6.154, 12.596], [10.494, 3.936, 11.48], [4.597, 10.316, 5.589], [0.81, 0.624, 8.021], [6.348, 6.304, 8.894], [2.499, 1.765, 11.498], [3.942, 5.695, 14.163], [2.168, 0.381, 8.91], [7.698, 5.417, 8.889], [1.158, 10.184, 15.35], [0.525, 5.298, 12.238], [10.09, 0.652, 15.809], [7.194, 6.301, 20.029], [7.278, 8.962, 20.168], [1.996, 0.88, 23.42], [1.83, 10.29, 19.771], [0.174, 7.54, 16.13], [3.745, 7.279, 23.852], [3.745, 10.086, 23.792], [7.244, 10.088, 23.8], [7.247, 2.029, 23.85], [3.746, 4.837, 23.797], [8.769, 1.767, 14.563], [7.096, 3.731, 20.164], [0.084, 6.194, 19.448], [8.986, 4.883, 21.844], [0.252, 3.758, 20.139], [8.994, 7.605, 22.036], [8.995, 0.883, 23.422], [5.494, 10.131, 21.838], [1.844, 3.857, 18.187], [5.346, 6.167, 14.902], [5.728, 10.354, 19.855], [8.281, 5.916, 17.871], [1.996, 6.131, 23.424], [2.213, 6.574, 18.054], [7.126, 7.717, 16.199], [8.984, 10.132, 21.838], [5.725, 3.996, 17.873], [7.243, 4.839, 23.806], [5.494, 4.883, 21.843], [5.497, 0.882, 23.424], [4.062, 8.851, 16.326], [5.433, 5.233, 19.726], [3.787, 9.293, 20.035], [3.745, 2.027, 23.85], [0.246, 3.468, 22.324], [7.4, 0.467, 13.826], [0.429, 7.691, 18.068], [1.993, 4.879, 21.842], [8.954, 3.259, 18.389], [3.747, 8.717, 22.321], [1.996, 2.352, 22.033], [5.496, 7.604, 22.039], [1.993, 10.128, 21.837], [3.738, 7.873, 18.324], [8.892, 4.981, 19.629], [0.243, 10.087, 23.79], [0.246, 7.279, 23.85], [3.789, 3.852, 20.062], [0.136, 1.038, 20.054], [0.246, 8.716, 22.32], [0.282, 8.943, 20.164], [7.246, 3.472, 22.327], [9.126, 10.191, 19.633], [7.247, 7.281, 23.853], [3.746, 3.468, 22.324], [9.728, 0.612, 17.849], [7.074, 2.458, 18.457], [0.247, 2.028, 23.849], [8.994, 6.133, 23.427], [5.498, 2.355, 22.038], [3.965, 1.493, 16.471], [7.272, 7.654, 18.428], [5.496, 6.132, 23.428], [8.996, 2.356, 22.036], [0.244, 4.837, 23.795], [5.43, 6.624, 18.054], [1.984, 5.207, 19.657], [5.104, 1.436, 18.877], [1.995, 7.602, 22.035], [3.77, 6.448, 19.965], [7.245, 8.722, 22.324], [5.198, 0.186, 16.643], [8.13, 5.32, 14.965], [2.414, 0.206, 12.023], [2.133, 1.401, 18.679], [0.384, 2.398, 16.604], [8.107, 3.645, 13.83], [2.11, 8.445, 14.821], [3.65, 2.785, 18.106], [7.487, 0.964, 19.758], [0.362, 2.395, 18.463], [9.049, 8.61, 18.274], [8.785, 9.787, 14.908], [8.921, 7.636, 15.07], [5.79, 10.339, 14.881], [9.325, 7.284, 12.732], [5.693, 9.301, 18.144], [7.145, 8.775, 13.172], [6.812, 1.17, 16.911], [5.484, 8.238, 14.637], [6.66, 5.515, 16.414], [6.179, 2.441, 13.959], [1.95, 9.062, 18.177]]}, "structure_after_r2SCAN": {"cell_angstrom": [10.5, 10.5, 29.0], "elements": "O Si O O O O O O O O O O O Si Si Si O O Si Si O O O O Si Si O Si Si O Si O Si O O O O Si O Si Si O O O Si O O O O O Si O O O O O O O Si O Si O Si O O Si Si Si Si O O O Hf O O Hf Hf O O O O O O O O O O O O Hf O O O Hf O Hf O O O O O O Hf O Hf O O Hf Hf Hf O O Hf O O O Hf Hf O O O O Hf O Hf Hf O Hf O Hf O Hf O O Hf Hf O O O Hf O O O Hf Ta O O O O In In In O Ta O O In O O O O O In In O O", "tags": "0110011100010000110011011111000110010011100000101001011000011110001100111112112222211121222111121121222111221121222211221121212211222112221112121111111111111111111111", "positions_angstrom": [[9.02, 7.674, 6.029], [7.877, 7.782, 12.058], [1.196, 7.952, 12.975], [6.569, 7.898, 8.639], [5.704, 0.952, 7.68], [2.742, 6.522, 14.823], [3.913, 8.96, 13.237], [2.688, 1.579, 9.839], [7.184, 9.766, 6.091], [5.627, 4.313, 5.463], [6.888, 3.154, 7.347], [1.253, 2.828, 11.579], [9.786, 10.264, 5.988], [10.114, 6.482, 6.367], [3.222, 9.884, 6.309], [6.782, 3.162, 5.719], [6.858, 6.54, 12.161], [4.011, 4.119, 14.164], [4.653, 4.762, 6.728], [9.652, 3.538, 6.003], [5.413, 5.967, 10.164], [0.777, 7.224, 10.507], [3.261, 10.345, 7.861], [5.749, 2.218, 9.775], [5.521, 5.734, 11.731], [2.003, 7.956, 9.719], [3.284, 8.259, 10.741], [0.434, 6.932, 12.072], [9.175, 4.836, 8.625], [6.327, 1.685, 5.229], [5.993, 0.391, 6.156], [6.962, 10.36, 9.603], [3.585, 9.546, 11.75], [0.166, 2.249, 5.862], [3.303, 5.57, 6.304], [9.204, 3.399, 12.096], [5.41, 5.811, 7.694], [2.508, 6.942, 6.721], [4.823, 10.392, 11.066], [4.919, 3.206, 13.143], [7.623, 8.973, 9.24], [2.224, 7.022, 8.313], [3.272, 8.268, 6.228], [9.987, 6.098, 7.959], [8.67, 9.215, 6.519], [1.891, 0.118, 5.688], [8.221, 8.296, 10.589], [4.352, 3.371, 7.565], [7.055, 1.042, 11.86], [10.084, 5.055, 5.557], [0.534, 0.724, 6.391], [10.045, 4.391, 9.928], [1.067, 7.062, 6.009], [1.577, 9.512, 9.575], [5.829, 4.202, 12.175], [8.748, 9.251, 8.141], [8.274, 3.358, 5.147], [9.363, 3.619, 7.586], [5.638, 2.512, 8.153], [3.86, 2.405, 12.203], [6.099, 0.794, 10.58], [4.159, 6.141, 12.498], [10.529, 3.964, 11.435], [4.597, 10.316, 5.589], [0.81, 0.624, 8.021], [6.348, 6.304, 8.894], [2.519, 1.799, 11.464], [3.896, 5.754, 14.089], [2.168, 0.381, 8.91], [7.698, 5.417, 8.889], [1.272, 10.347, 15.125], [0.565, 5.314, 12.209], [10.22, 0.854, 15.539], [7.244, 6.533, 19.751], [7.318, 9.207, 19.885], [2.043, 1.136, 23.116], [1.878, 10.532, 19.469], [0.229, 7.706, 15.928], [3.792, 7.535, 23.548], [3.792, 10.342, 23.489], [7.291, 10.344, 23.496], [7.294, 2.285, 23.547], [3.793, 5.092, 23.494], [8.808, 1.935, 14.413], [7.145, 3.958, 19.854], [0.127, 6.424, 19.219], [9.033, 5.139, 21.54], [0.302, 3.986, 19.837], [9.042, 7.86, 21.733], [9.042, 1.138, 23.119], [5.541, 10.387, 21.535], [1.894, 4.099, 17.892], [5.318, 6.276, 14.754], [5.775, 10.605, 19.557], [8.361, 6.152, 17.607], [2.043, 6.387, 23.121], [2.246, 6.806, 17.812], [7.163, 7.881, 15.959], [9.032, 10.388, 21.535], [5.767, 4.209, 17.584], [7.291, 5.095, 23.502], [5.542, 5.139, 21.54], [5.544, 1.137, 23.12], [4.091, 9.013, 16.133], [5.48, 5.463, 19.443], [3.839, 9.538, 19.742], [3.793, 2.283, 23.546], [0.294, 3.723, 22.021], [7.477, 0.584, 13.722], [0.456, 7.915, 17.851], [2.041, 5.134, 21.538], [9.005, 3.48, 18.081], [3.795, 8.972, 22.018], [2.044, 2.608, 21.729], [5.543, 7.86, 21.735], [2.04, 10.383, 21.534], [3.764, 8.089, 18.066], [8.939, 5.199, 19.331], [0.291, 10.342, 23.486], [0.294, 7.535, 23.546], [3.836, 4.076, 19.763], [0.185, 1.282, 19.762], [0.294, 8.972, 22.017], [0.319, 9.188, 19.872], [7.293, 3.728, 22.024], [9.17, 10.438, 19.335], [7.294, 7.536, 23.549], [3.794, 3.724, 22.02], [9.826, 0.83, 17.565], [7.126, 2.674, 18.136], [0.295, 2.283, 23.546], [9.042, 6.389, 23.124], [5.545, 2.61, 21.735], [3.987, 1.687, 16.174], [7.316, 7.887, 18.159], [5.544, 6.388, 23.125], [9.043, 2.612, 21.733], [0.292, 5.093, 23.492], [5.474, 6.853, 17.811], [2.034, 5.434, 19.369], [5.144, 1.686, 18.597], [2.043, 7.857, 21.731], [3.817, 6.67, 19.712], [7.292, 8.977, 22.021], [5.211, 0.373, 16.368], [8.161, 5.433, 14.773], [2.433, 0.239, 11.984], [2.205, 1.652, 18.42], [0.5, 2.614, 16.313], [8.041, 3.761, 13.649], [2.13, 8.536, 14.679], [3.7, 3.024, 17.77], [7.537, 1.201, 19.433], [0.42, 2.628, 18.164], [9.082, 8.854, 17.99], [8.902, 9.936, 14.747], [8.986, 7.794, 14.87], [5.796, 10.436, 14.644], [9.317, 7.252, 12.645], [5.772, 9.543, 17.862], [7.233, 8.862, 13.085], [6.836, 1.358, 16.618], [5.525, 8.328, 14.461], [6.711, 5.686, 16.192], [6.17, 2.502, 13.932], [1.981, 9.286, 17.907]]}, "run_times": ["melt and quench of 2 cells with the learned potential PET-MAD, 64 runs (166 atoms): 2,047 to 6,101 s each on 4 vCPUs (AMD EPYC, Intel Xeon).", "r²SCAN relaxation, 128 runs (166 atoms): 127 to 1,337 s each on 16 vCPUs (AMD EPYC, Intel Xeon).", "HSE06 single point, 4 runs (166 atoms): 655 to 1,292 s each on 16 vCPUs (AMD EPYC, Intel Xeon)."]}